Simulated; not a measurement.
{"formula": "RbLi2(BH4)3", "space_group": "P6_222", "property": "phonon spectrum", "method": {"name": "harmonic phonons by finite displacements in r²SCAN", "program": "Our DFT code for the forces and phonopy 4.13 for the interpolation, with our own scripts for the force constants and sums", "known_error": "In our tests of r²SCAN, 11 of 136 crystals with a measured structure had an imaginary mode, and in 7 crystals whose lowest mode was at 20i to 73i cm⁻¹, VASP's lay within 9 cm⁻¹ of it."}, "notes": ["The force constants are from frozen waves at 4 distinct wavevectors, on a superlattice that is at least 14 Å across.", "The LO–TO splitting is from Born charges and ε∞ found by perturbation theory in our DFT code with r²SCAN.", "The optical frequencies at Γ are without the shift of the longitudinal modes.", "The zone's boundary is listed only where a wave doubles the cell.", "The dispersion's lines are in the reciprocal axes of the conventional cell, and run from Γ up to the wave that doubles the primitive cell. A point with * is interpolated, which is least sure for the lowest branches, and can make a real mode imaginary. At ζ = 0 the longitudinal modes have their shift for that direction. Only the lowest and the highest modes are listed, and … stands for the rest.", "A negative frequency is an imaginary one.", "The remaining notes are on the crystal's structure and ground state.", "The gap in r²SCAN is typically 20 to 30% too narrow, by our tests."], "caution": "Some of these results are doubtful; see the notes after them.", "structure": {"cell": {"a": 7.314, "c": 11.61}, "sites": [["Rb", "3c", 0.5, 0, 0], ["Li", "6i", 0.1345, 0.269, 0], ["B", "3b", 0, 0, 0.5], ["B", "6f", 0.5, 0, 0.2946], ["H", "12k", 0.0395, 0.1524, 0.7739], ["H", "12k", 0.0769, 0.4226, 0.3091], ["H", "12k", 0.1403, 0.507, 0.9011]], "relaxed_in": "r²SCAN", "starting_structure": "a calculated one from the Materials Cloud three-dimensional crystals database, as copied in the data set Massive Atomic Diversity"}, "values": {"has_imaginary_modes": true, "most_imaginary_frequency_cm-1": -277, "most_imaginary_at": "Γ", "highest_frequency_cm-1": 2481, "optical_frequencies_at_gamma_cm-1": [-277, -199, -199, -95, -85, -85, 27, 32, 36, 36, 51, 63, 63, 81, 81, 92, 104, 113, 118, 118, 122, 122, 145, 145, 146, 146, 162, 166, 190, 190, 199, 206, 206, 208, 208, 208, 209, 216, 217, 222, 222, 230, 234, 234, 236, 239, 239, 247, 247, 283, 283, 286, 286, 303, 304, 304, 312, 321, 325, 325, 354, 356, 356, 381, 382, 382, 447, 447, 453, 502, 502, 503, 511, 513, 513, 519, 519, 520, 1086, 1086, 1093, 1104, 1104, 1104, 1106, 1106, 1108, 1108, 1108, 1108, 1110, 1112, 1112, 1112, 1124, 1124, 1125, 1129, 1129, 1228, 1231, 1231, 1232, 1232, 1236, 1236, 1236, 1236, 1240, 1241, 1241, 1242, 1242, 1243, 1283, 1283, 1288, 1339, 1339, 1339, 1341, 1342, 1342, 2364, 2364, 2364, 2367, 2368, 2368, 2398, 2399, 2399, 2402, 2402, 2403, 2403, 2404, 2406, 2406, 2410, 2410, 2410, 2410, 2416, 2418, 2420, 2420, 2423, 2433, 2433, 2441, 2451, 2451, 2454, 2468, 2468, 2469, 2474, 2474], "highest_longitudinal_frequency_at_gamma_cm-1": 2481, "frequencies_at_zone_boundary_cm-1": {"M": [-277, -185, -183, -131, -111, -99, 37, 40, 46, 50, 54, 60, 60, 67, 70, 81, 94, 109, 109, 114, 116, 118, 134, 144, 145, 146, 156, 156, 157, 172, 173, 173, 174, 181, 185, 189, 191, 197, 206, 207, 218, 221, 224, 225, 230, 231, 232, 238, 241, 244, 249, 257, 261, 268, 278, 283, 285, 287, 301, 313, 313, 322, 326, 377, 379, 380, 384, 388, 406, 452, 474, 476, 476, 478, 504, 514, 516, 519, 520, 522, 522, 1086, 1086, 1093, 1104, 1104, 1105, 1106, 1107, 1107, 1108, 1109, 1109, 1110, 1110, 1112, 1113, 1123, 1124, 1124, 1130, 1131, 1230, 1232, 1232, 1233, 1234, 1234, 1236, 1237, 1238, 1240, 1241, 1242, 1242, 1243, 1246, 1283, 1283, 1288, 1339, 1340, 1340, 1340, 1340, 1342, 2364, 2366, 2366, 2366, 2366, 2368, 2397, 2400, 2401, 2403, 2403, 2404, 2404, 2405, 2409, 2411, 2413, 2414, 2415, 2416, 2417, 2418, 2420, 2421, 2422, 2427, 2428, 2442, 2451, 2451, 2454, 2465, 2470, 2472, 2476, 2481], "A": [-257, -257, -137, -81, -69, -69, 24, 24, 27, 32, 39, 39, 53, 57, 60, 60, 73, 73, 89, 89, 114, 118, 118, 124, 124, 131, 138, 154, 165, 173, 173, 181, 181, 198, 198, 212, 214, 214, 219, 224, 224, 226, 226, 226, 231, 232, 232, 237, 237, 239, 264, 264, 264, 270, 290, 298, 298, 310, 315, 315, 315, 335, 335, 355, 355, 356, 381, 381, 383, 446, 451, 451, 502, 503, 503, 512, 512, 513, 520, 520, 520, 1084, 1090, 1090, 1104, 1104, 1104, 1104, 1107, 1107, 1108, 1108, 1108, 1112, 1112, 1112, 1120, 1120, 1126, 1126, 1126, 1130, 1229, 1229, 1231, 1233, 1235, 1235, 1236, 1237, 1237, 1241, 1241, 1242, 1242, 1243, 1243, 1282, 1286, 1286, 1339, 1339, 1339, 1342, 1342, 1342, 2364, 2364, 2365, 2367, 2367, 2368, 2398, 2398, 2399, 2401, 2402, 2403, 2403, 2405, 2405, 2408, 2408, 2409, 2412, 2414, 2414, 2417, 2422, 2422, 2432, 2433, 2433, 2451, 2453, 2453, 2460, 2460, 2471, 2471, 2472, 2475], "L": [-255, -252, -117, -116, -110, -94, 38, 39, 39, 47, 54, 55, 59, 66, 67, 86, 101, 102, 113, 120, 124, 129, 135, 138, 138, 143, 159, 159, 162, 163, 164, 178, 180, 182, 186, 191, 196, 198, 200, 208, 214, 217, 219, 222, 225, 225, 234, 236, 238, 245, 252, 252, 259, 266, 275, 288, 291, 300, 303, 304, 311, 323, 327, 374, 379, 380, 387, 391, 401, 453, 474, 475, 476, 479, 504, 514, 517, 519, 519, 522, 522, 1084, 1091, 1091, 1104, 1105, 1105, 1106, 1106, 1107, 1108, 1109, 1110, 1110, 1111, 1111, 1116, 1118, 1126, 1127, 1127, 1132, 1229, 1232, 1232, 1233, 1234, 1235, 1235, 1237, 1238, 1240, 1241, 1242, 1243, 1243, 1245, 1282, 1286, 1286, 1339, 1340, 1340, 1340, 1340, 1342, 2364, 2366, 2366, 2366, 2366, 2368, 2397, 2400, 2400, 2403, 2404, 2404, 2405, 2407, 2409, 2411, 2412, 2413, 2415, 2416, 2416, 2419, 2419, 2421, 2422, 2426, 2427, 2450, 2452, 2454, 2454, 2454, 2472, 2472, 2476, 2480]}, "dispersion_cm-1": {"(ζ, 0, 0)": {"ζ = 0": [-277, -199, -198, -95, -85, -85, 0, 0, 0, 27, 32, 36, 38, 51, 63, 72, 81, 81, 92, "…", 2454, 2468, 2468, 2469, 2474, 2481], "ζ = 1/6*": [-277, -195, -195, -106, -94, -91, 20, 21, 36, 38, 38, 48, 48, 60, 70, "…", 2467, 2469, 2471, 2474, 2481], "ζ = 1/4*": [-277, -192, -191, -116, -100, -94, 28, 29, 38, 41, 45, 55, 59, 66, 70, "…", 2466, 2469, 2472, 2475, 2481], "ζ = 1/2": [-277, -185, -183, -131, -111, -99, 37, 40, 46, 50, 54, 60, 60, 67, 70, "…", 2465, 2470, 2472, 2476, 2481]}, "(ζ, ζ, 0)": {"ζ = 0": [-277, -199, -198, -95, -85, -85, 0, 0, 0, 27, 32, 36, 38, 51, 63, 72, 81, 81, 92, "…", 2454, 2468, 2468, 2469, 2474, 2481], "ζ = 1/8*": [-277, -194, -193, -112, -96, -95, 25, 29, 37, 41, 46, 48, 55, 67, 68, "…", 2466, 2468, 2472, 2474, 2481], "ζ = 1/3*": [-277, -182, -182, -129, -112, -112, 42, 46, 46, 53, 53, 60, 63, 64, 64, 96, 106, 114, 114, 120, 128, 128, "…", 2451, 2451, 2454, 2466, 2466, 2474, 2479, 2479], "ζ = 1/2": [-277, -185, -183, -131, -111, -99, 37, 40, 46, 50, 54, 60, 60, 67, 70, "…", 2465, 2470, 2472, 2476, 2481]}, "(0, 0, ζ)": {"ζ = 0": [-277, -199, -199, -85, -85, -73, 0, 0, 0, 27, 32, 36, 36, 51, 63, 63, 81, 81, 92, 107, 113, 118, 118, "…", 2454, 2455, 2468, 2468, 2469, 2474, 2474], "ζ = 1/4*": [-272, -233, -160, -84, -79, -69, 14, 16, 29, 34, 36, 37, 37, 57, 57, 68, "…", 2465, 2470, 2471, 2473, 2475], "ζ = 1/2": [-257, -257, -137, -81, -69, -69, 24, 24, 27, 32, 39, 39, 53, 57, 59, 59, 73, 73, 89, 89, 114, 118, 118, "…", 2453, 2453, 2460, 2460, 2471, 2471, 2472, 2475]}}, "density_of_states": {"bin_width_cm-1": 200, "percent_of_modes": [19, 20, 8, 0, 0, 13, 15, 0, 0, 0, 0, 5, 17], "percent_imaginary": 3.7}, "mean_frequency_cm-1": null, "zero_point_energy_meV_per_atom": null, "vibrational_entropy_J_per_K_mol_atoms": null, "isochoric_heat_capacity_J_per_K_mol_atoms": null}, "ground_state": {"method": "r²SCAN", "program": "our DFT code", "energy_above_hull_meV_per_atom": 7, "magnetic_order": "none"}, "notes_on_the_results": {"notes": ["There are imaginary modes at 4 of the 4 wavevectors that were calculated. The lowest calculated mode is 277i cm⁻¹ at Γ. It has 96% of its kinetic energy on H. H moves furthest. So the crystal would distort at 0 K, unless zero-point motion prevents it. Heat can make such a structure stable, which harmonic phonons can't show.", "The sums over the modes don't count as values, since they need every mode to be real. With every imaginary mode, which is 3.7% of all, taken as a real one of the same size, the sums over the zone give a mean frequency of 990 cm⁻¹, a zero-point energy of 184.1 meV per atom, and at 298 K an entropy of 14.1 and a heat capacity of 11.6 J/(K·mol of atoms). The lowest gap in the spectrum runs from 338 to 354 cm⁻¹."]}, "run_times": {"this_property": ["Our DFT code, r²SCAN single point (54 atoms, 24 k-points): 24 s on 4 vCPUs (AMD EPYC).", "Our DFT code, r²SCAN single point, 128 runs: from 7 s (54 atoms, 24 k-points) to 26 s (108 atoms, 12 k-points) on 16 vCPUs (AMD EPYC), summing to 29 min.", "Our DFT code, r²SCAN DFPT permittivity and Born charges with their ground state (54 atoms, 32 k-points, further k-points of its own for the field's response): 14 s on 16 vCPUs (AMD EPYC).", "phonopy, phonon spectrum and thermal properties from given force constants (54 atoms): 12 s on 4 vCPUs (AMD EPYC).", "phonopy, phonon density of states from given force constants (54 atoms): 4 s on 4 vCPUs (AMD EPYC).", "phonopy, phonon dispersion from given force constants (54 atoms): 3 s on 4 vCPUs (AMD EPYC).", "Together these used 7.8 vCPU-hours."]}}